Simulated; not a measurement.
{"formula": "MoSe2", "space_group": "R3m", "property": "Seebeck coefficient against doping and temperature", "of": {"carriers": "holes"}, "method": {"name": "Boltzmann equation at a constant relaxation time, on r²SCAN's bands with spin–orbit coupling and without rVV10", "program": "The DFT code and BoltzTraP2 26.3.1", "known_error": "In our tests on 18 doped crystals with gaps under 1 eV in r²SCAN, it missed 76 measured coefficients by 24 μV/K in the median, and nine in ten by under 100."}, "notes": ["BoltzTraP2 interpolated the bands from 337 k-points that symmetry leaves distinct, and misses further points near the edges by about 1 meV.", "Each mass is that of one parabolic band with as many holes and the same conductivity or Seebeck coefficient. Those are of the holes alone, and count the undoped crystal's own among them.", "The values without an axis are for grains of all orientations side by side.", "While one sign of carrier conducts, the coefficient depends on how the relaxation time changes with energy, and not on its length. The second set of values has scattering in proportion to the density of states, which in doped crystals missed measurements by more, nearly always falling short, and sometimes had the wrong sign.", "Doping only moves the Fermi level in the static crystal's bands, which is crude at 10²¹ per cm³. Phonon drag and polarons are left out, and whether the crystal can be so doped or so heated isn't calculated."], "caution": "Some of these results are doubtful; see the notes after them.", "structure": {"cell": {"a": 3.308, "c": 19.604}, "sites": [["Mo", "3a", 0, 0, 0], ["Se", "3a", 0, 0, 0.2489], ["Se", "3a", 0, 0, 0.4178]], "relaxed_in": "r²SCAN+rVV10", "starting_structure": "a calculated one from the Open Quantum Materials Database"}, "values": {"net_doping_per_cm3": [1e+18, 1e+19, 1e+20, 1e+21], "seebeck_coefficient_microvolt_per_K": {"300 K": [484, 288, 116, 44], "600 K": [576, 380, 193, 82], "900 K": [430, 440, 254, 118]}, "seebeck_coefficient_with_scattering_by_density_of_states_microvolt_per_K": {"300 K": [434, 242, 84, -10], "600 K": [524, 328, 144, 8], "900 K": [522, 376, 185, 30]}, "seebeck_coefficient_by_axis_microvolt_per_K": {"a": {"300 K": [484, 289, 116, 49], "600 K": [578, 380, 194, 88], "900 K": [452, 445, 258, 126]}, "c": {"300 K": [482, 287, 116, 31], "600 K": [574, 377, 190, 64], "900 K": [368, 429, 241, 92]}}, "conductivity_over_relaxation_time_1e18_per_ohm_m_s": {"300 K": [0.03, 0.3, 3.0, 28], "600 K": [0.03, 0.3, 3.0, 27], "900 K": [0.039, 0.29, 2.9, 26]}, "conductivity_over_relaxation_time_by_axis_1e18_per_ohm_m_s": {"a": {"300 K": [0.033, 0.33, 3.3, 32], "600 K": [0.033, 0.33, 3.3, 31], "900 K": [0.042, 0.32, 3.2, 30]}, "c": {"300 K": [0.025, 0.25, 2.4, 20], "600 K": [0.024, 0.24, 2.4, 19], "900 K": [0.031, 0.23, 2.2, 18]}}, "undoped_seebeck_coefficient_microvolt_per_K": {"600 K": -162, "900 K": -84}, "undoped_seebeck_coefficient_with_scattering_by_density_of_states_microvolt_per_K": {"600 K": 508, "900 K": 406}, "undoped_seebeck_coefficient_by_axis_microvolt_per_K": {"a": {"600 K": -102, "900 K": -36}, "c": {"600 K": -294, "900 K": -194}}, "undoped_conductivity_over_relaxation_time_1e18_per_ohm_m_s": {"600 K": 0.00053, "900 K": 0.026}, "undoped_conductivity_over_relaxation_time_by_axis_1e18_per_ohm_m_s": {"a": {"600 K": 0.00055, "900 K": 0.027}, "c": {"600 K": 0.0005, "900 K": 0.023}}, "undoped_carriers_of_each_sign_per_cm3": {"600 K": 8100000000000000.0, "900 K": 4.3e+17}, "fermi_level_below_the_valence_band_top_eV": {"300 K": [-0.08, -0.02, 0.08, 0.35], "600 K": [-0.22, -0.09, 0.05, 0.33], "900 K": [-0.36, -0.19, 0.0, 0.3]}, "conductivity_mass_in_electron_masses": {"300 K": [0.93, 0.93, 0.94, 1.0], "600 K": [0.94, 0.94, 0.95, 1.0], "900 K": [0.97, 0.97, 0.98, 1.1]}, "seebeck_mass_in_electron_masses": {"300 K": [0.93, 0.93, 0.93, 1.5], "600 K": [0.95, 0.96, 0.97, 1.4], "900 K": [1.0, 1.1, 1.1, 1.5]}, "highest_power_factor_over_relaxation_time_1e10_W_per_m_K2_s": {"300 K": 5.5, "600 K": 19, "900 K": 36}, "doping_at_that_power_factor_per_cm3": {"300 K": 1e+21, "600 K": 1e+21, "900 K": 1e+21}, "seebeck_coefficient_at_that_power_factor_microvolt_per_K": {"300 K": 44, "600 K": 82, "900 K": 118}, "with_a_coefficient_of_at_least_100_microvolt_per_K": {"highest_power_factor_over_relaxation_time_1e10_W_per_m_K2_s": {"300 K": 4.1, "600 K": 14}, "doping_at_that_power_factor_per_cm3": {"300 K": 8e+19, "600 K": 5e+20}, "seebeck_coefficient_at_that_power_factor_microvolt_per_K": {"300 K": 128, "600 K": 101}}, "gap_of_these_bands_eV": 1.0}, "ground_state": {"method": "r²SCAN+rVV10", "program": "dft", "energy_above_hull_meV_per_atom": 0, "magnetic_order": "none"}, "notes_on_the_results": {"notes": ["The undoped crystal's own electrons and holes change the coefficient by 10 μV/K or more up to 10¹⁸ per cm³ at 900 K, and the second set's often at heavier doping and lower temperature too. Those values hang on the gap, and on giving electrons and holes the same relaxation time. r²SCAN usually makes a gap too narrow. HSE06 gives these bands a gap of 1.37 eV.", "The bands have a gap of 1.00 eV, against a gap of 1.02 eV without spin–orbit coupling.", "Within 0.3 eV of their top, the valence bands have maxima at the zone-boundary point k = (0, 0, 1.5) (one valley). Here k is in the reciprocal axes of the conventional cell. Valleys with a barrier of under 15 meV between them count as one.", "The undoped values hang on the gap, and the coefficient above all on the assumption that electrons and holes have the same relaxation time. At 600 and 900 K the two sets disagree even in its sign, so the bands alone don't settle it. At 600 K they hold only for a perfect crystal, since a real one's defects can outnumber so few carriers. At 300 K the gap is too wide for the sums to give them.", "The highest power factor is sought among the dopings of 10¹⁷ to 10²¹ per cm³ that give the coefficient the carriers' own sign, and leave the Fermi level within 0.5 eV of the gap. At 300, 600 and 900 K it is still rising at one of those limits. At 300 and 600 K its coefficient is under 100 μV/K in size, so the carriers' own conduction of heat would leave a poor thermoelectric.", "The remaining notes are on the crystal's structure and ground state.", "At its size, the gap in r²SCAN+rVV10 is typically 20 to 40% too narrow, by our tests, and can be under half the real one."]}, "run_times": {"this_property": ["r²SCAN single point, 2 runs (3 atoms): 2 s (196 k-points) and 7 s (722 k-points) on 4 vCPUs (AMD EPYC).", "r²SCAN single point with band energies, 3 runs (3 atoms, 196 k-points): from 3 s (bands at 19 k-points) to 6 s (bands at 112 k-points) on 4 vCPUs (AMD EPYC), summing to 13 s.", "r²SCAN+SOC single point with band energies, 2 runs (3 atoms, 196 k-points): 27 s (bands at 80 k-points) and 27 s (bands at 92 k-points) on 4 vCPUs (Intel Xeon).", "r²SCAN+SOC single point with band energies (3 atoms, 196 k-points, bands at 201 k-points): 14 s on 16 vCPUs (Intel Xeon).", "BoltzTraP2, band interpolation and Boltzmann transport (3 atoms, 10 bands, 337 irreducible k-points): 11 s on 4 vCPUs (AMD EPYC).", "BoltzTraP2, band interpolation and search for valleys (3 atoms, 10 bands, 337 irreducible k-points): 6 s on 4 vCPUs (AMD EPYC).", "Together these used 9.9 vCPU-minutes."]}}